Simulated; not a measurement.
{"formula": "Cr(NH3)3Br3", "space_group": "P-1", "property": "a calculation that gave no result", "of": {"calculation": "magnetocrystalline anisotropy", "settings": {"functional": "r2SCAN", "self-consistent": false}}, "method": {"name": "magnetocrystalline anisotropy, for the crystal as relaxed in r²SCAN+U+rVV10 (U = 1 eV on Cr)", "program": "dft"}, "notes": ["The remaining notes are on the crystal's structure and ground state.", "In our tests on oxides, the gap in r²SCAN with a U missed measured ones by 0.5 eV on average, and was about as often too wide as too narrow.", "r²SCAN+U+rVV10 can choose the wrong magnetic order, or give one to a crystal that really has none."], "caution": "The crystal's structure or ground state is in some doubt; see the notes after the results.", "structure": {"cell": {"a": 5.852, "b": 6.802, "c": 9.905, "alpha": 85.6, "beta": 86.72, "gamma": 84.47}, "sites": [["Cr", "1a", 0, 0, 0], ["Cr", "1h", 0.5, 0.5, 0.5], ["N", "2i", 0.1979, 1.0068, 0.8172], ["N", "2i", 0.2042, 0.755, 0.079], ["N", "2i", 0.2593, 0.3327, 0.4296], ["H", "2i", 0.1311, 0.9342, 0.7446], ["H", "2i", 0.1361, 0.6242, 0.0709], ["H", "2i", 0.1246, 0.3103, 0.4976], ["H", "2i", 0.2285, 0.765, 0.1798], ["H", "2i", 0.2156, 0.1492, 0.7793], ["H", "2i", 0.1884, 0.3934, 0.3427], ["H", "2i", 0.3611, 0.9419, 0.8293], ["H", "2i", 0.3656, 0.7407, 0.0333], ["H", "2i", 0.3312, 0.1949, 0.409], ["Br", "2i", 0.2652, 0.8156, 0.4221], ["Br", "2i", 0.2585, 0.2227, 0.0915], ["Br", "2i", 0.2868, 0.5053, 0.7285]], "relaxed_in": "r²SCAN+U+rVV10 (U = 1 eV on Cr)", "starting_structure": "a measured one from the Crystallography Open Database"}, "ground_state": {"method": "r²SCAN+U+rVV10", "program": "dft", "energy_above_hull_meV_per_atom": 0, "magnetic_order": "ferromagnetic", "kind_of_order_is_decided_in_this_method": false}, "notes_on_the_results": {"notes": ["The anisotropy is not settled, since second variation comes out unstable, and self-consistent runs alone aren't made for an order of so low a symmetry. The finest k-mesh has 24 points, with a smearing of 0.05 eV. An unstable response may be the method's fault, or the calculated collinear order may be no minimum.", "The remaining notes are on the crystal's structure and ground state.", "The magnetic order is undecided, since the lowest states are too close to rank with confidence.", "The gap depends on the order: in r²SCAN+U+rVV10 and on the same k-points, another state, with opposed spins and no net moment, has a gap that is 0.05 eV wider."]}, "run_times": {"this_calculation": ["r²SCAN single point with force-theorem magnetic anisotropy, stopped by an error, 3 runs (32 atoms, 24 k-points, spin-polarised): 39 to 56 s each on 16 vCPUs (AMD EPYC), summing to 2.3 min.", "r²SCAN single point (32 atoms, 24 k-points, spin-polarised): 22 s on 16 vCPUs (AMD EPYC).", "pymatgen, Ewald sums of magnetic dipoles: 2 s on 4 vCPUs (AMD EPYC).", "Together these used 43 vCPU-minutes."]}}